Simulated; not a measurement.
{"formula": "KSb(PO4)2", "space_group": "R-3", "property": "infrared spectrum", "method": {"name": "r²SCAN, from the harmonic vibrations at Γ and the Born charges", "program": "dft", "known_error": "In our tests of r²SCAN on 200 measured infrared and Raman lines of 41 crystals, half of the frequencies were within 1.6% and nine in ten within 7%, soft ones worst, but no intensity was compared with a measurement."}, "notes": ["By symmetry, the optical modes are 5Ag + 5Eg, seen in Raman spectra alone; and 6Au + 6Eu, seen in infrared spectra alone.", "Only a few kinds of bond are examined in naming a mode's motion, so it may also stretch others.", "The lines are at their harmonic, transverse frequencies. Stability away from Γ wasn't calculated. Intensities are areas, averaged over directions and for a mole of the formula as it's written. A relative one has the largest as 100, and is null where symmetry forbids the line. Brackets give the direction of the field that is absorbed. Only the main shares of the kinetic energy are given.", "The values leave out spin–orbit coupling.", "The remaining notes are on the crystal's structure and ground state.", "The gap in r²SCAN is typically 20 to 30% too narrow, by our tests."], "values": {"infrared_active_lines": 12, "strongest_line_cm-1": 959, "its_intensity_km_per_mol": 4151, "total_intensity_km_per_mol": 8067, "highest_polar_longitudinal_frequency_cm-1": 1289, "lines": [{"frequency_cm-1": 79, "symmetry": "Eu (⊥ c)", "relative_intensity": 2, "raman_active": false, "kinetic_energy": "K 87%"}, {"frequency_cm-1": 91, "symmetry": "Au (∥ c)", "relative_intensity": 2, "raman_active": false, "kinetic_energy": "K 88%"}, {"frequency_cm-1": 141, "symmetry": "Eg", "relative_intensity": null, "raman_active": true, "kinetic_energy": "O 90%", "motion": "turns PO₄ groups"}, {"frequency_cm-1": 150, "symmetry": "Eu (⊥ c)", "relative_intensity": 2, "raman_active": false, "kinetic_energy": "O 94%", "motion": "turns PO₄ groups"}, {"frequency_cm-1": 231, "symmetry": "Eg", "relative_intensity": null, "raman_active": true, "kinetic_energy": "O 85%, P 15%", "motion": "shifts PO₄ groups"}, {"frequency_cm-1": 248, "symmetry": "Ag", "relative_intensity": null, "raman_active": true, "kinetic_energy": "O 69%, P 31%", "motion": "shifts PO₄ groups"}, {"frequency_cm-1": 272, "symmetry": "Au (∥ c)", "relative_intensity": 2, "raman_active": false, "kinetic_energy": "O 68%, Sb 28%", "motion": "turns PO₄ groups"}, {"frequency_cm-1": 277, "symmetry": "Eu (⊥ c)", "relative_intensity": 20, "raman_active": false, "kinetic_energy": "O 52%, Sb 42%"}, {"frequency_cm-1": 393, "symmetry": "Ag", "relative_intensity": null, "raman_active": true, "kinetic_energy": "O 92%", "motion": "turns PO₄ groups"}, {"frequency_cm-1": 418, "symmetry": "Eu (⊥ c)", "relative_intensity": 6, "raman_active": false, "kinetic_energy": "O 85%", "motion": "bends PO₄ groups"}, {"frequency_cm-1": 436, "symmetry": "Eg", "relative_intensity": null, "raman_active": true, "kinetic_energy": "O 90%", "motion": "bends PO₄ groups"}, {"frequency_cm-1": 445, "symmetry": "Au (∥ c)", "relative_intensity": 0, "raman_active": false, "kinetic_energy": "O 50%, Sb 29%, P 21%"}, {"frequency_cm-1": 507, "symmetry": "Au (∥ c)", "relative_intensity": 5, "raman_active": false, "kinetic_energy": "O 83%", "motion": "bends PO₄ groups"}, {"frequency_cm-1": 514, "symmetry": "Ag", "relative_intensity": null, "raman_active": true, "kinetic_energy": "O 83%, P 17%", "motion": "bends PO₄ groups"}, {"frequency_cm-1": 622, "symmetry": "Eg", "relative_intensity": null, "raman_active": true, "kinetic_energy": "O 66%, P 34%", "motion": "bends PO₄ groups"}, {"frequency_cm-1": 626, "symmetry": "Eu (⊥ c)", "relative_intensity": 16, "raman_active": false, "kinetic_energy": "O 55%, P 38%", "motion": "bends PO₄ groups"}, {"frequency_cm-1": 915, "symmetry": "Eg", "relative_intensity": null, "raman_active": true, "kinetic_energy": "O 70%, P 30%", "motion": "stretches P–O antisymmetrically"}, {"frequency_cm-1": 959, "symmetry": "Eu (⊥ c)", "relative_intensity": 100, "raman_active": false, "kinetic_energy": "O 72%, P 28%", "motion": "stretches P–O antisymmetrically"}, {"frequency_cm-1": 1001, "symmetry": "Au (∥ c)", "relative_intensity": 11, "raman_active": false, "kinetic_energy": "O 96%", "motion": "stretches P–O symmetrically"}, {"frequency_cm-1": 1012, "symmetry": "Ag", "relative_intensity": null, "raman_active": true, "kinetic_energy": "O 99%", "motion": "stretches P–O symmetrically"}, {"frequency_cm-1": 1224, "symmetry": "Au (∥ c)", "relative_intensity": 30, "raman_active": false, "kinetic_energy": "O 59%, P 41%", "motion": "stretches P–O antisymmetrically"}, {"frequency_cm-1": 1287, "symmetry": "Ag", "relative_intensity": null, "raman_active": true, "kinetic_energy": "O 57%, P 43%", "motion": "stretches P–O antisymmetrically"}]}, "structure": {"cell": {"a": 4.784, "c": 25.423}, "sites": [["K", "3a", 0, 0, 0], ["Sb", "3b", 0, 0, 0.5], ["P", "6c", 0, 0, 0.2355], ["O", "6c", 0, 0, 0.2936], ["O", "18f", 0.017, 0.3787, 0.8792]], "relaxed_in": "r²SCAN", "starting_structure": "a calculated one from the Materials Project"}, "ground_state": {"method": "r²SCAN", "program": "dft", "energy_above_hull_meV_per_atom": 0, "magnetic_order": "none"}, "notes_on_the_results": {"notes": ["The Born charges, as means over directions and each element's atoms, are 1.26 for K, 4.66 for Sb, 3.57 for P and −1.63 for O. A line's dipole needn't follow from the mean Born charges, since their principal values run from 3.59 to 5.20 for Sb and from −3.01 to −0.91 for O."]}, "run_times": {"this_property": ["r²SCAN DFPT Γ-point phonons, permittivity and Born charges with their ground state (12 atoms, 64 k-points, further k-points of its own for the field's response): 27 s on 16 vCPUs (Intel Xeon)."]}}